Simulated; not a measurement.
{"formula": "Y3Ag2Au", "space_group": "P-3m1", "property": "orbital make-up of the electronic states", "method": {"name": "r²SCAN, with Löwdin's projections of the states", "program": "our DFT code", "known_error": "In our tests on 61 crystals, our DFT code and VASP agreed within 0.05 eV on a centre and 1 point on a share nine times in ten, but another choice of orbitals often changes a share by 10 to 60% of itself, and typically moves a centre by 0.1 eV, or by 0.3 for an early metal's d and 0.7 for a metal's p."}, "notes": ["Our DFT code projects the states on free atoms' orbitals, made orthogonal by Löwdin's method, and our own script averages over energy, so counts and shares are approximate.", "A shell's centre is the mean energy of the middle 80% of its filled states, over all its element's atoms, and its marks are the means around their 10% and 90% points. Its count includes its share of the bonds, so a formally empty shell has one too.", "Energies are from the Fermi level, and states are counted down to −12 eV, or −17 for Y 4d. A shell may have gaps between its marks, so its centre is a mean and needn't be a level. Weight in a distant band can pull a mark far out, and the centre too.", "Densities of states are of both spins, and are converged to about 5%, except beside narrow peaks and in dips. Those at the Fermi level are averaged over about 0.1 eV, so beside a steep edge they take in its tail.", "The rest of the states lies in shells that aren't named, such as most elements' outer s, or in no orbital, as between the atoms. Most metals' empty p shells aren't projected on, so their neighbours' counts and shares take in part of that weight.", "The d shell of Y is wide enough to take in part of the neighbours' states, so its weight in the filled states and at the Fermi level can be too high.", "These states are calculated without spin–orbit coupling, which would split Au 5d."], "structure": {"cell": {"a": 5.1, "c": 6.257}, "sites": [["Y", "1a", 0, 0, 0], ["Y", "2d", "1/3", "2/3", 0.3421], ["Ag", "2d", "1/3", "2/3", 0.8491], ["Au", "1b", 0, 0, 0.5]], "relaxed_in": "r²SCAN", "starting_structure": "a calculated one from the Alexandria database"}, "values": {"filled_shells": {"Y 4d": {"electrons_per_atom": 2.1, "centre_eV": -2.15, "lower_mark_eV": -5.4, "upper_mark_eV": -0.3}, "Ag 4d": {"electrons_per_atom": 9.7, "centre_eV": -5.27, "lower_mark_eV": -5.7, "upper_mark_eV": -4.6}, "Au 5d": {"electrons_per_atom": 9.6, "centre_eV": -5.03, "lower_mark_eV": -5.5, "upper_mark_eV": -4.4}}, "states_at_the_fermi_level_per_eV_per_atom": 0.59, "mean_states_per_eV_per_atom_in_ranges_from_the_fermi_level": {"−1.5 to 0 eV": 0.58, "−0.3 to 0 eV": 0.58, "0 to 0.3 eV": 0.59, "0 to 1.5 eV": 0.82}, "shares_at_the_fermi_level_percent": {"Y 4d": 65, "Ag 4d": 3, "Au 5d": 3, "the rest": 29}, "states_at_the_fermi_level_per_eV_per_atom_of_its_element": {"Y 4d": 0.77, "Ag 4d": 0.052, "Au 5d": 0.092}}, "ground_state": {"method": "r²SCAN", "program": "our DFT code", "energy_above_hull_meV_per_atom": 4, "magnetic_order": "none"}, "notes_on_the_results": {"notes": ["Within 1.5 eV of the Fermi level the density of states, per eV and atom and averaged over about 0.1 eV, is highest (1.73) at +0.75 eV. It stays above half of that from +0.43 to +0.93 eV. Within 1.5 eV of the Fermi level it is lowest (0.10) at +1.10 eV."]}, "run_times": {"this_property": ["Our DFT code, r²SCAN single point with density of states (6 atoms, 384 k-points, 2,475-point k-mesh for the density of states): 14 s on 16 vCPUs (AMD EPYC)."]}}